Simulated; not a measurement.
{"material": "amorphous SiO₂/largely crystalline HfO₂ with an oxide layer of 50% Dy and 50% Gd", "family": "dipole layers between amorphous silica and largely crystalline hafnia", "design": {"dopant": "Dy", "codopant": "Gd", "share": 50}, "added_cations_1e14_per_cm2": {"Dy": 3.63, "Gd": 3.63}, "method": "Learned potentials made this structure. NEP89 quenched the two films, and PET-MAD relaxed them, and then, with every mass set to 25 u, melted the middle of the stack at 5000 K, held it at 3200 K for 4.5 ps, cooled it to 1400 K in 9 ps and then to 100 K, and relaxed it. r²SCAN in VASP at 420 eV (PAW, Γ point, dipole correction) then relaxed it for up to 12 steps, towards 0.12 eV/Å. Atoms tagged 0 stayed where the potentials put them, and those tagged 2 moved as one body. A threshold shift is the vacuum step of a blank, which is the same stack with a layer of HfO₂, less this stack's. The learned potential is poor for open 4f shells, so it melted Y in place of Dy, and only the DFT relaxation tells the two apart. There Dy is trivalent, with its 4f electrons held in the core, so their levels are left out of the gap. The learned potential is poor for open 4f shells, so it melted Y in place of Gd, and only the DFT relaxation tells the two apart. There Gd is trivalent, with its 4f electrons held in the core, so their levels are left out of the gap. Our DFT code has no PAW file of Eu, Gd or Yb with 4f in the core, so VASP calculated these cells. The undoped ones are our DFT code's.", "check_against_measurements": "This method missed its check: for six elements, differences between mean shifts were 0.32 V off, where 0.25 was allowed and predicting no change gives 0.44. That supports a large change's direction, and not its size. The other quantities are unchecked. Measured with Dy alone, in other stacks: about −0.25 V from a 1 nm cap, of which an unknown share reached the interface (Van Elshocht et al., Journal of Vacuum Science and Technology B 27, 209, 2009). Measured with Gd alone, in other stacks: about −0.35 V from a cap of unknown dose, though +0.11 V without the gate's silicon overlayer (Caraveo-Frescas et al., Applied Physics Letters, 2012).", "limits": "There is no silicon channel, gate metal or fixed charge, and the layer was put at the interface by hand. The potentials have no explicit long-range electrostatics. PET-MAD's energies favour large dipoles more than r²SCAN's do, so it probably exaggerates differences between layers. The slab's free faces can set its gap. The melt's height is fixed by an assumed volume for each oxide, which the added thickness mostly repeats.", "note": "This is one small glass. Its step scatters from glass to glass by 0.6 to 1.2 V, depending on the layer, so only the mean of many is a prediction. A state's shares are of its weight inside VASP's PAW spheres, and another division would give other shares.", "caution": "Some of these results are doubtful; see the notes after them.", "zero_of_the_shifts": "The blank only adds HfO₂ to HfO₂, which should shift nothing, yet its vacuum step lies 0.26 ± 0.05 V from that of the stack with no layer, for an unknown cause. So the zero of these shifts is unsure by about that much, and those from the blank were mostly more negative than the measured ones.", "threshold_shift_of_all_cells_V": {"mean": -0.397, "standard_error": 0.07, "cells": 128, "mean_from_the_stack_with_no_layer": -0.133}, "r2SCAN": {"vacuum_step_hafnia_less_silica_eV": 0.456, "slab_gap_eV": 3.646, "highest_filled_state_shares": {"O": 0.93, "Si": 0.0, "Hf": 0.06, "Gd": 0.01, "Dy": 0.0}, "lowest_empty_state_shares": {"O": 0.45, "Si": 0.22, "Hf": 0.07, "Gd": 0.07, "Dy": 0.18}, "threshold_shift_V": -1.252, "largest_force_left_eV_per_angstrom": 0.282, "dopants": {"Dy": {"effective_coordination_number": 5.0, "oxygen_bond_angstrom": 2.255, "share_of_its_oxygens_on_Si": 0.53, "share_of_its_oxygens_on_Hf": 0.47}, "Gd": {"effective_coordination_number": 5.36, "oxygen_bond_angstrom": 2.307, "share_of_its_oxygens_on_Si": 0.25, "share_of_its_oxygens_on_Hf": 0.85}}, "Si_O_Si_bridges": 43, "oxygens_on_one_Si": 10, "O_O_bonds": 0}, "structure_from_the_learned_potentials": {"cell_angstrom": [10.5, 10.5, 29.0], "elements": "O Si O O Si O O O Si O O O Si Si O O Si O O Si Si Si O O O O O O O Si Si O O Si O Si Si O Si O O O O O O O Si O O Si O Si O Si O Si O O O Si O O O Si O O Si Si O O O O O O Hf O O Hf O Hf O Hf O O Hf O O O O O O Hf O O Hf Hf O O Hf O Hf O O O O O O Hf Hf Hf O Hf O Hf Hf O Hf O O O O Hf O O O Hf Hf O O Hf O O O Hf O O Hf O O O Hf O O O O Gd O O Gd O Dy O O O Dy O O Gd Dy O O Gd Dy O", "tags": "11101001111001111000000001101101110011010000100011111010011010010000101122212222121121212211212111112211211111222112112211221221122212111222122111111111111111111111", "positions_angstrom": [[0.859, 9.392, 11.942], [10.186, 10.401, 11.307], [5.921, 6.086, 9.09], [5.727, 4.44, 7.284], [6.028, 8.211, 11.033], [9.86, 3.636, 5.884], [4.069, 10.345, 7.623], [7.414, 7.758, 10.282], [1.609, 2.642, 13.288], [6.934, 3.894, 9.706], [5.971, 7.424, 15.69], [3.89, 1.062, 5.28], [5.192, 7.603, 6.068], [6.04, 0.899, 10.903], [0.741, 5.11, 10.051], [3.182, 5.854, 9.207], [1.601, 6.263, 9.273], [2.062, 2.992, 5.633], [9.553, 6.292, 6.042], [6.739, 4.906, 8.442], [4.602, 10.347, 6.078], [10.162, 10.208, 6.51], [0.714, 2.523, 7.821], [4.682, 3.587, 5.196], [3.867, 2.398, 7.539], [9.56, 0.423, 12.688], [2.191, 1.444, 12.308], [0.279, 1.008, 5.713], [8.915, 2.323, 9.1], [8.425, 8.592, 9.346], [3.622, 2.554, 5.919], [1.602, 7.728, 10.021], [4.72, 1.327, 11.812], [8.891, 10.143, 16.56], [6.201, 0.14, 6.245], [4.479, 6.776, 8.912], [2.161, 8.522, 11.334], [3.174, 9.775, 11.103], [4.22, 1.172, 8.565], [3.1, 1.402, 9.722], [7.399, 4.626, 5.308], [4.439, 8.884, 5.37], [8.222, 4.952, 7.755], [5.248, 6.187, 5.274], [5.649, 1.184, 9.346], [1.017, 6.368, 7.75], [5.783, 4.693, 5.692], [9.318, 7.638, 8.378], [10.354, 6.091, 12.331], [10.486, 4.78, 11.471], [1.501, 8.001, 14.894], [3.239, 0.866, 11.235], [0.308, 1.109, 10.34], [8.778, 4.847, 6.209], [6.271, 9.849, 11.208], [7.301, 9.563, 6.748], [8.658, 9.953, 5.969], [1.054, 3.872, 12.387], [2.753, 7.59, 12.46], [10.303, 7.266, 7.134], [7.338, 1.863, 11.284], [10.142, 0.188, 8.064], [4.367, 7.405, 7.439], [8.11, 3.001, 10.317], [7.586, 9.566, 8.351], [0.325, 8.695, 6.48], [10.347, 1.604, 8.832], [0.586, 2.57, 6.205], [9.153, 3.815, 11.276], [6.732, 8.081, 6.346], [9.278, 9.493, 10.367], [4.72, 7.939, 10.052], [8.772, 9.505, 21.789], [5.273, 6.782, 21.988], [1.774, 8.256, 23.374], [7.985, 9.056, 17.343], [3.515, 1.86, 23.798], [0.019, 0.42, 22.268], [5.266, 4.253, 21.792], [0.02, 5.669, 22.275], [3.304, 10.398, 14.564], [5.275, 8.256, 23.379], [3.464, 5.561, 20.138], [2.948, 3.211, 14.051], [7.021, 0.418, 22.275], [5.633, 7.693, 18.543], [7.018, 1.858, 23.803], [0.516, 2.834, 20.213], [0.023, 9.551, 23.741], [1.771, 6.782, 21.986], [9.105, 0.687, 17.83], [8.686, 5.067, 19.412], [1.769, 1.532, 21.982], [9.391, 6.937, 16.465], [8.767, 3.005, 23.379], [1.834, 9.652, 19.621], [0.076, 0.168, 20.113], [6.084, 2.098, 14.394], [0.183, 1.868, 18.64], [6.848, 5.139, 20.138], [1.767, 3.004, 23.376], [7.026, 9.552, 23.752], [8.767, 3.055, 15.63], [0.64, 1.897, 14.302], [3.522, 7.112, 23.798], [3.641, 0.302, 20.131], [3.825, 2.35, 16.444], [5.094, 4.201, 19.576], [9.145, 5.02, 15.682], [3.674, 6.863, 18.471], [0.019, 1.857, 23.799], [3.52, 5.669, 22.273], [8.772, 6.782, 21.987], [3.809, 1.528, 18.351], [1.683, 4.342, 19.644], [8.77, 1.535, 21.986], [0.787, 7.533, 16.816], [8.015, 0.465, 15.505], [3.525, 9.554, 23.75], [0.024, 7.11, 23.802], [0.035, 5.521, 20.11], [7.268, 7.171, 17.332], [5.278, 9.503, 21.793], [5.271, 1.531, 21.989], [5.743, 2.609, 18.571], [8.774, 8.256, 23.376], [7.02, 5.667, 22.276], [0.53, 8.507, 18.574], [3.389, 8.311, 19.82], [3.52, 0.418, 22.272], [7.01, 4.3, 23.753], [1.777, 9.503, 21.789], [3.408, 3.042, 19.666], [5.267, 3.006, 23.378], [7.004, 10.293, 20.075], [1.403, 3.306, 17.824], [5.246, 9.465, 19.597], [8.761, 4.255, 21.795], [7.024, 7.108, 23.804], [1.767, 4.253, 21.792], [4.21, 1.697, 14.645], [0.012, 4.3, 23.749], [3.516, 4.303, 23.75], [3.665, 5.973, 14.758], [8.367, 7.087, 19.081], [7.522, 2.311, 17.292], [0.716, 5.198, 15.416], [4.504, 5.097, 17.803], [8.883, 9.224, 19.535], [4.991, 10.498, 17.921], [1.63, 6.156, 13.639], [9.01, 3.222, 18.564], [2.934, 8.14, 17.078], [7.788, 5.134, 17.335], [3.815, 8.257, 15.184], [1.905, 0.648, 18.222], [5.853, 7.492, 12.449], [2.692, 4.395, 16.344], [5.924, 6.088, 14.041], [7.886, 5.318, 14.262], [10.31, 9.606, 16.004], [8.242, 1.862, 13.909], [0.96, 10.16, 14.21], [1.844, 5.952, 17.886]]}, "structure_after_r2SCAN": {"cell_angstrom": [10.5, 10.5, 29.0], "elements": "O Si O O Si O O O Si O O O Si Si O O Si O O Si Si Si O O O O O O O Si Si O O Si O Si Si O Si O O O O O O O Si O O Si O Si O Si O Si O O O Si O O O Si O O Si Si O O O O O O Hf O O Hf O Hf O Hf O O Hf O O O O O O Hf O O Hf Hf O O Hf O Hf O O O O O O Hf Hf Hf O Hf O Hf Hf O Hf O O O O Hf O O O Hf Hf O O Hf O O O Hf O O Hf O O O Hf O O O O Gd O O Gd O Dy O O O Dy O O Gd Dy O O Gd Dy O", "tags": "11101001111001111000000001101101110011010000100011111010011010010000101122212222121121212211212111112211211111222112112211221221122212111222122111111111111111111111", "positions_angstrom": [[0.875, 9.404, 11.864], [10.192, 10.427, 11.29], [5.934, 6.102, 9.065], [5.727, 4.44, 7.284], [6.029, 8.185, 11.058], [9.86, 3.636, 5.884], [4.069, 10.345, 7.623], [7.416, 7.759, 10.287], [1.622, 2.705, 13.196], [6.912, 3.882, 9.691], [6.049, 7.365, 15.496], [3.89, 1.062, 5.28], [5.192, 7.603, 6.068], [6.025, 0.875, 10.912], [0.732, 5.085, 9.971], [3.197, 5.83, 9.19], [1.615, 6.245, 9.257], [2.062, 2.992, 5.633], [9.553, 6.292, 6.042], [6.739, 4.906, 8.442], [4.602, 10.347, 6.078], [10.162, 10.208, 6.51], [0.714, 2.523, 7.821], [4.682, 3.587, 5.196], [3.867, 2.398, 7.539], [9.617, 0.495, 12.66], [2.116, 1.445, 12.229], [0.279, 1.008, 5.713], [8.898, 2.304, 9.068], [8.426, 8.597, 9.354], [3.622, 2.554, 5.919], [1.633, 7.708, 9.998], [4.701, 1.341, 11.8], [8.941, 10.238, 16.347], [6.201, 0.14, 6.245], [4.479, 6.776, 8.912], [2.195, 8.573, 11.267], [3.16, 9.834, 10.944], [4.22, 1.172, 8.565], [3.102, 1.491, 9.696], [7.399, 4.626, 5.308], [4.439, 8.884, 5.37], [8.222, 4.952, 7.755], [5.248, 6.187, 5.274], [5.642, 1.141, 9.345], [1.017, 6.368, 7.75], [5.783, 4.693, 5.692], [9.318, 7.638, 8.378], [10.322, 6.14, 12.188], [10.462, 4.791, 11.391], [1.51, 8.076, 14.685], [3.216, 0.912, 11.195], [0.321, 1.122, 10.313], [8.778, 4.847, 6.209], [6.236, 9.825, 11.24], [7.301, 9.563, 6.748], [8.658, 9.953, 5.969], [1.051, 3.905, 12.271], [2.844, 7.711, 12.417], [10.303, 7.266, 7.134], [7.327, 1.841, 11.244], [10.142, 0.188, 8.064], [4.367, 7.405, 7.439], [8.091, 2.974, 10.29], [7.586, 9.566, 8.351], [0.325, 8.695, 6.48], [10.347, 1.604, 8.832], [0.586, 2.57, 6.205], [9.137, 3.808, 11.224], [6.732, 8.081, 6.346], [9.262, 9.523, 10.359], [4.724, 7.923, 10.06], [8.768, 9.831, 21.556], [5.268, 7.108, 21.755], [1.769, 8.582, 23.141], [8.033, 9.119, 17.068], [3.51, 2.186, 23.565], [0.015, 0.746, 22.035], [5.262, 4.579, 21.559], [0.015, 5.995, 22.042], [3.381, 10.503, 14.378], [5.271, 8.582, 23.146], [3.461, 5.892, 19.909], [3.022, 3.233, 13.84], [7.016, 0.744, 22.042], [5.678, 7.996, 18.36], [7.014, 2.184, 23.57], [0.476, 3.145, 20.018], [0.018, 9.877, 23.508], [1.766, 7.108, 21.753], [9.174, 0.731, 17.649], [8.666, 5.18, 19.29], [1.765, 1.858, 21.749], [9.549, 6.972, 16.294], [8.762, 3.331, 23.146], [1.835, 9.991, 19.416], [0.074, 0.461, 19.91], [6.128, 2.305, 14.35], [0.096, 2.155, 18.468], [6.821, 5.458, 19.921], [1.763, 3.33, 23.142], [7.022, 9.878, 23.518], [8.87, 3.07, 15.815], [0.632, 2.021, 14.232], [3.518, 7.438, 23.565], [3.664, 0.613, 19.909], [3.806, 2.523, 16.275], [5.066, 4.537, 19.388], [9.226, 5.022, 15.633], [3.72, 7.168, 18.227], [0.015, 2.183, 23.566], [3.516, 5.995, 22.04], [8.767, 7.108, 21.754], [3.828, 1.809, 18.2], [1.627, 4.649, 19.423], [8.765, 1.861, 21.753], [0.842, 7.781, 16.656], [8.033, 0.555, 15.318], [3.52, 9.88, 23.516], [0.02, 7.436, 23.569], [0.001, 5.81, 19.892], [7.284, 7.278, 17.226], [5.274, 9.829, 21.56], [5.266, 1.857, 21.756], [5.669, 2.896, 18.485], [8.769, 8.582, 23.143], [7.016, 5.993, 22.043], [0.602, 8.781, 18.38], [3.4, 8.667, 19.495], [3.516, 0.744, 22.039], [7.006, 4.626, 23.52], [1.772, 9.829, 21.555], [3.324, 3.414, 19.322], [5.262, 3.332, 23.144], [7.025, 10.628, 19.82], [1.162, 3.652, 17.614], [5.277, 9.769, 19.374], [8.757, 4.581, 21.562], [7.02, 7.434, 23.57], [1.763, 4.579, 21.559], [4.276, 1.795, 14.53], [0.008, 4.626, 23.516], [3.511, 4.629, 23.517], [3.671, 5.994, 14.55], [8.396, 7.25, 18.906], [7.372, 2.179, 17.289], [0.739, 5.115, 15.143], [4.616, 5.434, 17.597], [8.893, 9.415, 19.338], [5.147, 10.871, 17.727], [1.593, 6.237, 13.501], [8.775, 3.239, 18.603], [3.042, 8.307, 16.721], [7.873, 5.285, 17.223], [3.893, 8.265, 14.791], [1.901, 0.984, 18.041], [5.853, 7.432, 12.455], [2.718, 4.564, 16.194], [5.995, 5.926, 13.99], [7.981, 5.039, 14.141], [10.364, 9.691, 15.812], [8.365, 2.147, 13.911], [1.037, 10.27, 14.082], [1.886, 6.215, 17.672]]}, "notes_on_the_results": {"known_limit": "Where our DFT code holds a lanthanide's 4f shell in the core, it uses pslibrary's PAW files with an added f projector. That projector was set by agreement with VASP, so a repeat in VASP isn't wholly independent. "}, "run_times": ["melt and quench of 2 cells with the learned potential PET-MAD, 64 runs (164 atoms): 2,118 to 5,476 s each on 4 vCPUs (AMD EPYC, Intel Xeon).", "r²SCAN relaxation in VASP, 128 runs (164 atoms): 1,031 to 5,583 s each on 16 vCPUs (AMD EPYC, Intel Xeon).", "HSE06 single point in VASP, 4 runs (164 atoms): 1,487 to 2,239 s each on 16 vCPUs (AMD EPYC)."]}